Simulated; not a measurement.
{"formula": "Ba2PbNpO6", "space_group": "C2/m", "property": "refractive index and optical absorption", "method": {"name": "r²SCAN by independent particles, moved to HSE06's gap, without excitons, local fields, phonons or spin–orbit coupling", "program": "dft", "known_error": "We have no test on magnets, and in our tests on 54 other crystals with direct gaps over 1.2 eV, it missed the refractive index measured below the gap by 3% on average."}, "notes": ["In a magnet one shift for all transitions is crude, and those within an ion's own shell, which colour many such crystals, are missing. With Pb and Np, spin–orbit coupling could lower the edge by anything from almost nothing to about 1.2 eV, and no value from this spectrum is corrected for that. If p, d or f levels of Pb and Np form a band edge, spin–orbit coupling mixes them, which can brighten a weak or forbidden transition, though not one that parity forbids. r²SCAN misplaces the f levels of Np, so the transitions from or to them are unreliable.", "Spin–orbit coupling, which is left out, splits a partly filled f shell, and may change the gap and this spectrum markedly.", "The onsets share the error of HSE06's gap. We have no test on such magnets, and in our tests on four magnetic dioxides of actinides HSE06 missed the measured gap by 0.3 eV on average.", "The remaining notes are on the crystal's structure and ground state.", "A partly filled 5f shell has several states in r²SCAN, and a calculation can end in one that is up to 0.1 eV per atom above the lowest, with another gap and another ranking of the magnetic orders.", "The ground state's moments on neptunium are the spins alone, without the orbital moments that spin–orbit coupling brings. The real moments on neptunium, and their order, may be quite different, or they may vanish.", "r²SCAN puts the filled 5f levels of neptunium too high and the empty ones too low, so the real gap may be much wider than r²SCAN's, as it was by 1.5 to 2 eV in our tests of three dioxides.", "With spin–orbit coupling a gap in r²SCAN is usually too narrow, so it needn't be nearer the real one than the gap without.", "r²SCAN can choose the wrong magnetic order, or give one to a crystal that really has none."], "structure": {"cell": {"a": 10.768, "b": 6.217, "c": 6.346, "beta": 124.96}, "sites": [["Ba", "4i", 0.2484, 0, 0.736], ["Pb", "2a", 0, 0, 0], ["Np", "2d", 0, 0.5, 0.5], ["O", "4i", 0.2774, 0, 0.1821], ["O", "8j", 0.0554, 0.2679, 0.3321]], "relaxed_in": "r²SCAN", "starting_structure": "a calculated one from the Alexandria database"}, "values": {"refractive_index_at_long_wavelengths": 2.25, "electronic_permittivity": 5.05, "refractive_index_at_589_nm": 2.37, "refractive_index_at_589_nm_by_polarisation": {"nearly perpendicular to the bc plane": 2.36, "along b": 2.37, "at 5° from c": 2.39}, "birefringence_at_long_wavelengths": 0.025, "birefringence_at_589_nm": 0.027, "abbe_number": 12, "onset_of_direct_absorption_at_1_per_μm_eV": 3.18, "onset_above_band_gap_eV": 0.2, "onset_of_direct_absorption_at_10_per_μm_eV": 3.29, "direct_absorption_at_589_nm_per_μm": 0, "efficiency_of_an_ideal_solar_cell_0.5_μm_thick_by_direct_absorption_percent": 2.9}, "ground_state": {"method": "r²SCAN", "program": "dft", "energy_above_hull_meV_per_atom": 24, "magnetic_order": "antiferromagnetic"}, "notes_on_the_results": {"notes": ["Every transition is moved up by 0.95 eV, which makes the least direct gap 2.98 eV, as in HSE06. That is also its band gap.", "The transition across r²SCAN's least direct gap is forbidden or nearly so: its Kane energy 2|p|²/m is under 0.01 eV. The first transition at that point whose mean Kane energy is 1 eV or more lies 1.78 eV higher.", "The polarisations' onsets lie close together: their spread, from where one reaches 1 per μm to where all do, is 0.06 eV.", "Up to 10 eV, the mean ε₂, smoothed by 0.1 eV, has peaks of 5.8 at 3.9 eV, 5.1 at 4.7 eV and 5.6 at 6.6 eV.", "Sunlight (AM1.5G) offers 2.0 mA/cm² above the band gap of 2.98 eV, of which a film 500 nm thick on a mirror, with no reflection at its front, absorbs 1.2. With only the radiative loss of a perfect absorber with that gap, a film's efficiency would be 2.9%."]}, "run_times": {"this_property": ["HSE06 single point with band energies, 2 runs (20 atoms, 24 k-points, bands at 3 k-points, spin-polarised): 3.6 to 8.0 min each on 16 vCPUs.", "PBEsol+U single point, 2 runs (20 atoms, 9 k-points, spin-polarised): 17 to 19 s each on 4 vCPUs (Intel Xeon).", "PBEsol+U search for the lowest filling of the orbitals (20 atoms, 9 k-points, spin-polarised, light settings): 15 s on 4 vCPUs (Intel Xeon).", "r²SCAN single point with independent-particle optics, 2 runs (20 atoms, 108 k-points, spin-polarised): 1.8 min (1 k-point for the optics, 75 empty bands) and 24 min (114 empty bands, k·p interpolation between the k-points) on 16 vCPUs (Intel Xeon).", "Together these used 10 vCPU-hours."]}}